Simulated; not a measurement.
{"formula": "Sr3Cr2ZrO9", "space_group": "C2", "property": "refractive index and optical absorption", "method": {"name": "r²SCAN+U by independent particles, moved to HSE06's gap, without excitons, local fields, phonons or spin–orbit coupling", "program": "dft", "known_error": "We have no test on magnets, and in our tests on 54 other crystals with direct gaps over 1.2 eV, it missed the refractive index measured below the gap by 3% on average."}, "notes": ["The onsets share the error of HSE06's gap. In our tests on 44 magnetic insulators of 3d metals, HSE06 missed the measured gap, mostly an edge of absorption, by 0.7 eV on average, and was usually too wide.", "The remaining notes are on the crystal's structure and ground state.", "r²SCAN+U can choose the wrong magnetic order, or give one to a crystal that really has none.", "With a U, an order of the d orbitals can distort a crystal far more than it really does."], "caution": "Some of these results are doubtful; see the notes after them.", "values": {"refractive_index_at_long_wavelengths": 2.3, "electronic_permittivity": 5.28, "refractive_index_at_589_nm": 2.52, "refractive_index_at_589_nm_by_polarisation": {"along b": 2.33, "at 38° from c": 2.34, "at 39° from a": 2.85}, "birefringence_at_long_wavelengths": 0.259, "birefringence_at_589_nm": 0.519, "abbe_number": null, "onset_of_direct_absorption_at_1_per_μm_eV": 2.66, "onset_above_band_gap_eV": 0.23, "onset_of_direct_absorption_at_10_per_μm_eV": 2.71, "direct_absorption_at_589_nm_per_μm": 0, "efficiency_of_an_ideal_solar_cell_0.5_μm_thick_by_direct_absorption_percent": 9.7}, "structure": {"cell": {"a": 9.55, "b": 5.575, "c": 6.814, "beta": 90.83}, "sites": [["Sr", "2a", 0, 0, 0], ["Sr", "4c", 0.1679, 0.4989, 0.6769], ["Cr", "4c", 0.165, 0.4966, 0.1582], ["Zr", "2b", 0, 0.9994, 0.5], ["O", "2a", 0, 0.5065, 0], ["O", "4c", 0.0832, 0.2541, 0.32], ["O", "4c", 0.0843, 0.7364, 0.3225], ["O", "4c", 0.1781, 0.0008, 0.6751], ["O", "4c", 0.2484, 0.262, 0.0014]], "relaxed_in": "r²SCAN+U (U = 1 eV on Cr)", "starting_structure": "a calculated one from the Alexandria database"}, "ground_state": {"method": "r²SCAN+U", "program": "dft", "energy_above_hull_meV_per_atom": 32, "magnetic_order": "antiferromagnetic"}, "notes_on_the_results": {"notes": ["Every transition is moved up by 1.64 eV, which makes the least direct gap 2.44 eV, as in HSE06. That is also its band gap.", "The transition across r²SCAN+U's least direct gap is forbidden or nearly so: its Kane energy 2|p|²/m is under 0.01 eV. No transition at that point up to 3.0 eV higher has a mean Kane energy of 1 eV.", "The polarisations' onsets lie close together: their spread, from where one reaches 1 per μm to where all do, is 0.07 eV.", "Up to 9 eV, the mean ε₂, smoothed by 0.1 eV, has 5 peaks, of which the lowest in energy and the most prominent are 6.8 at 2.8 eV, 2.9 at 4.0 eV, 5.0 at 5.7 eV and 5.6 at 8.4 eV.", "The mean index rises by 0.4510 from 656 to 486 nm, for an Abbe number of 3.4, which doesn't count, since the crystal absorbs at or near those wavelengths.", "Sunlight (AM1.5G) offers 7.0 mA/cm² above the band gap of 2.44 eV, of which a film 500 nm thick on a mirror, with no reflection at its front, absorbs 5.0. With only the radiative loss of a perfect absorber with that gap, a film's efficiency would be 9.7%. That is as uncertain as the absorption near the edge.", "The shift exceeds the gap that it corrects, so the strength of the absorption near the edge is uncertain. Where that absorption is strong, the index is uncertain too, even at long wavelengths. In a magnet one shift for all transitions is crude, and those within an ion's own shell, which colour many such crystals, are missing.", "The remaining notes are on the crystal's structure and ground state.", "The crystal's relaxation began in space group P-3m1 with 15 atoms in the primitive cell, and didn't keep that symmetry.", "In our tests on oxides of tetravalent or pentavalent Cr, so narrow a gap in r²SCAN with a U was typically a quarter of HSE06's. So it may be several times too narrow, though the only one that we could set against measurement was too wide."]}, "run_times": {"this_property": ["HSE06 single point with band energies (30 atoms, 24 k-points, bands at 8 k-points, spin-polarised): 2.9 min on 16 vCPUs (AMD EPYC).", "r²SCAN+U single point with independent-particle optics (30 atoms, 120 k-points, 266 bands, k·p interpolation between the k-points, spin-polarised): 4.6 min on 16 vCPUs (AMD EPYC).", "r²SCAN+U single point with independent-particle optics (30 atoms, 120 k-points, 1 k-point for the optics, 98 empty bands, spin-polarised): 5.3 min on 16 vCPUs (AMD EPYC).", "Together these used 3.4 vCPU-hours."]}}